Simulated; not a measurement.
{"formula": "LaAs2", "space_group": "P2_1/c", "property": "electronic permittivity and Born charges", "method": {"name": "HSE06 perturbation theory, with the ions held, on the structure from r²SCAN+rVV10", "program": "dft", "known_error": "In our tests of HSE06 on 19 crystals without moments, the electronic permittivity was typically 2% from the measured one, and at worst 35% too low."}, "notes": ["Those differ slightly, which adds to the error of any difference between the runs, and can by itself fail a check.", "The structure's stability wasn't tested in HSE06."], "caution": "Some of these results are doubtful; see the notes after them.", "structure": {"cell": {"a": 4.24, "b": 6.935, "c": 10.683, "beta": 106.6}, "sites": [["La", "4e", 0.0877, 0.1847, 0.361], ["As", "4e", 0.284, 0.6228, 0.4506], ["As", "4e", 0.4649, 0.15, 0.6704]], "relaxed_in": "r²SCAN+rVV10", "starting_structure": "a calculated one from the Materials Project"}, "values": {"electronic_permittivity": null, "refractive_index": null, "principal_refractive_indices": null, "birefringence": null, "reflectance_below_the_gap": null, "electronic_polarisability_Å3_per_formula_unit": null, "electronic_permittivity_tensor": null, "born_charges_e": null}, "ground_state": {"method": "r²SCAN+rVV10", "program": "dft", "energy_above_hull_meV_per_atom": 0, "magnetic_order": "none"}, "notes_on_the_results": {"notes": ["The numbers that follow are only as calculated, and are too unsure to count as results. The response to a field didn't converge with the k-points of our usual mesh, and no finer one was run.", "Electronic permittivity ε∞, with the ions held: 14.33 along b, and from 12.92 to 15.16 in the plane of a and c, with a mean of 14.14. Well below the gap and above the vibrations, the mean gives a refractive index of 3.760, and the birefringence is 0.299.", "Born charges in e, as means over directions: La +3.63 (principal values +2.67, +3.43 and +4.79), As1 −1.11 (principal values −2.27, −0.70 and −0.36), As2 −2.52 (principal values −3.43, −2.48 and −1.64).", "Where the gap without exact exchange is narrow or closed, as it is here, HSE06's electronic permittivity can be far off.", "The remaining notes are on the crystal's structure and ground state.", "In r²SCAN+rVV10, a gap as narrow as this crystal's is often half the real one, or less."]}, "run_times": {"this_property": ["HSE06 single point (12 atoms, 30 k-points): 27 s on 16 vCPUs (AMD EPYC).", "HSE06 DFPT permittivity and Born charges with their ground state (12 atoms, 30 k-points): 16 min on 32 vCPUs (AMD EPYC).", "r²SCAN DFPT permittivity and Born charges with their ground state (12 atoms, 30 k-points): 1.9 min on 16 vCPUs (AMD EPYC).", "r²SCAN DFPT permittivity and Born charges with their ground state (12 atoms, 72 k-points, further k-points of its own for the field's response): 2.2 min on 16 vCPUs (AMD EPYC).", "Together these used 9.7 vCPU-hours."]}}